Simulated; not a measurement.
{"material": "V₂Ga₅ on Si(001)", "family": "metallic compounds on silicon and germanium", "design": {"semiconductor": "Si", "face": "(001)", "contact": "V2Ga5"}, "name": "V₂Ga₅ on Si(001)", "semiconductor": "Si", "semiconductor_face": "(001)", "contact": "V2Ga5", "contact_structure": "relaxed from COD 9008112", "contact_space_group": "P4/mbm", "spin": "none, so any magnetic order is left out", "terminating_element": null, "segregated_element": null, "method": "Periodic cells of alternating semiconductor and contact, each with two interfaces and its own orientation of the contact, which takes the strain. The learned potential PET-MAD chose each cell's endings and arrangement. Our DFT code then relaxed all but the semiconductor's middle in r²SCAN (PAW, 480 eV). A barrier joins r²SCAN's Fermi level to the bulk's HSE06 band edges through the electrostatic potential in that middle, with spin–orbit coupling in the valence edge. It and the interface energy are means of the cell's two interfaces. The interface energy is against the bulk semiconductor and the strained contact, whose strain energy is the learned potential's, at the chemical potentials given, which are in the middle of any range that is left free, and against the pure element for any added atoms. That with no reservoir has each cell at the potentials that favour it least, of those that the two crystals allow. A relaxation has settled once its forces are under 0.12 eV/Å and the next step promises under 0.03 eV, or once they are under 0.35 eV/Å and two steps have gained under 0.03 eV.", "check_against_measurements": {"summary": "This method failed its comparison with measurements on such contacts. Against published barriers of 12 compound contacts on Si and Ge, half of them sputtered nitrides and most with one reading, it was 0.30 eV off (root mean square). The difference between two contacts was 0.36 eV off, which is worse than the 0.26 eV of predicting none, and had the right sign in only 7 of 18 pairs that differ by 0.2 eV or more. Three of the nitrides, including the worst miss, had an amorphous layer at the interface, which the calculation lacks, but it fails without them too. SiGe and interface energies are unchecked. So these values are this method's, and aren't known to be a real contact's.", "properties": {}}, "notes": ["every interface is clean and at 0 K; the search lets the outer 3 to 4 Å of each crystal mix, which for a reactive metal can take up most or all of the contact, as that may be only 11 Å thick", "the search is short and can miss the lowest arrangement, and the barriers have no image lowering or band bending", "the k-mesh is shifted to leave out the zone's centre, so states at a band's very edge aren't sampled; a negative barrier means that the Fermi level lies in the band, and its size is rough", "VASP supplied the band edges' small steps from the k-mesh to the true extrema, and the spin–orbit shift"], "electron_barrier_eV": 0.5, "hole_barrier_eV": 0.62, "hse06_band_gap_eV": 1.12, "interface_energy_J_per_m2": 1.08, "interface_energy_with_no_reservoir_J_per_m2": 1.24, "values_are": "means over the cells", "cells_without_a_result": 0, "barrier_standard_error_eV": 0.1, "barrier_standard_error_is": "from the 0.14 eV by which such a contact's cells usually scatter", "chemical_potentials_against_the_elements_eV": {"Si": 0.0, "V": -0.47, "Ga": -0.19}, "cells": [{"contact_face": "(210)", "contact_strains_percent": [2.5, -4.4], "area_angstrom2": 103.6, "formula": "Ga68Si126V32", "electron_barrier_eV": 0.51, "hole_barrier_eV": 0.61, "interface_energy_J_per_m2": 1.05, "k_mesh": [6, 2, 1], "largest_force_eV_per_angstrom": 0.056, "relaxation_settled": true, "thickest_mixed_layer_angstrom": 0.0, "contact_atoms": 100, "contact_atoms_over_3.6_angstrom_from_the_semiconductors": 66, "structure_from_the_learned_potential": {"lattice_angstrom": [[3.846, 3.846, 0.0], [-15.386, 11.539, 0.0], [-2.12, 4.03, 39.002]], "species": ["Ga", "Ga", "Ga", "Ga", "Ga", "Ga", "Ga", "Ga", "Ga", "Ga", "V", "V", "V", "V", "V", "Ga", "Ga", "Ga", "Ga", "Ga", "Ga", "V", "V", "V", "Ga", "Si", "Si", "Si", "Si", "Si", "Si", "Si", "Si", "Si", "Si", "Si", "Si", "Si", "Si", "Si", "Si", "Si", "Si", "Si", "Si", "Si", "Si", "Si", "Si", "Si", "Si", "Si", "Si", "Si", "Si", "Si", "Si", "Si", "Si", "Si", "Si", "Si", "Si", "Si", "Si", "Si", "Si", "Si", "Si", "Si", "Si", "Si", "Si", "Si", "Si", "Si", "Si", "Si", "Si", "Si", "Si", "Si", "Si", "Si", "Si", "Si", "Si", "Si", "Si", "Si", "Si", "Si", "Si", "Si", "Si", "Si", "Si", "Si", "Si", "Si", "Si", "Si", "Si", "Si", "Si", "Si", "Si", "Si", "Si", "Si", "Si", "Si", "Si", "Si", "Si", "Si", "Si", "Si", "Si", "Si", "Si", "Si", "Si", "Si", "Si", "Si", "Si", "Si", "Si", "Si", "Si", "Si", "Si", "Si", "Si", "Si", "Si", "Si", "Si", "Si", "Si", "Si", "Si", "Si", "Si", "Si", "Si", "Si", "Si", "Si", "Si", "Ga", "V", "V", "V", "Ga", "Ga", "Ga", "Ga", "Ga", "Ga", "V", "V", "V", "V", "V", "Ga", "Ga", "Ga", "Ga", "Ga", "Ga", "Ga", "Ga", "Ga", "Ga", "Ga", "Ga", "Ga", "Ga", "V", "V", "V", "V", "Ga", "Ga", "Ga", "Ga", "Ga", "Ga", "V", "V", "V", "V", "Ga", "Ga", "Ga", "Ga", "Ga", "Ga", "Ga", "Ga", "Ga", "Ga", "Ga", "Ga", "Ga", "Ga", "V", "V", "V", "V", "Ga", "Ga", "Ga", "Ga", "Ga", "Ga", "V", "V", "V", "V", "Ga", "Ga", "Ga", "Ga"], "cartesian_positions_angstrom": [[-9.812, 7.832, -14.378], [-7.888, 9.783, -14.334], [-2.409, 4.374, -14.161], [-0.482, 6.222, -14.145], [-10.42, 12.398, -13.853], [-12.348, 10.345, -13.848], [-4.092, 9.8, -13.539], [-2.168, 8.028, -13.512], [-6.008, 7.888, -13.436], [-4.152, 6.116, -13.407], [1.074, 2.681, -12.943], [-0.73, 0.846, -12.896], [-8.263, 8.126, -12.231], [-6.282, 10.136, -12.143], [-3.867, 3.863, -12.078], [0.706, 5.086, -12.075], [-11.944, 13.87, -12.042], [-1.289, 3.318, -12.004], [-13.813, 11.836, -11.952], [-10.744, 8.773, -11.914], [-8.844, 10.745, -11.903], [-1.975, 5.846, -11.893], [-11.334, 11.336, -11.775], [-9.442, 13.223, -11.511], [-3.138, 7.93, -11.097], [-7.801, 6.338, -10.468], [0.004, 1.757, -10.488], [-3.874, 5.36, -10.194], [-7.728, 9.166, -10.138], [-0.039, 6.427, -10.053], [-11.48, 12.706, -9.844], [-11.474, 10.101, -9.794], [-5.739, 9.662, -8.962], [-5.848, 5.879, -8.996], [-1.869, 1.945, -8.944], [1.845, 1.873, -8.915], [-1.962, 5.776, -8.864], [-9.6, 13.418, -8.694], [-9.519, 9.59, -8.656], [1.903, 3.843, -7.574], [-1.983, 7.772, -7.57], [-5.726, 7.738, -7.553], [-1.864, 3.835, -7.509], [-13.535, 11.563, -7.445], [-9.627, 7.629, -7.444], [-9.55, 11.513, -7.35], [-7.645, 11.535, -6.048], [-3.847, 7.703, -6.131], [-7.657, 7.686, -6.15], [0.026, 3.85, -6.13], [-3.855, 3.856, -6.186], [-11.561, 11.54, -6.114], [-0.064, -0.006, -6.119], [-11.539, 9.616, -4.76], [-3.846, 9.616, -4.76], [-7.693, 9.616, -4.76], [0.0, 5.77, -4.76], [-3.846, 5.77, -4.76], [-11.539, 13.462, -4.76], [0.0, 1.923, -4.76], [-5.77, 9.616, -3.4], [-1.923, 5.77, -3.4], [-5.77, 5.77, -3.4], [1.923, 1.923, -3.4], [-1.923, 1.923, -3.4], [-9.616, 9.616, -3.4], [-9.616, 13.462, -3.4], [-9.616, 7.693, -2.04], [-1.923, 7.693, -2.04], [-5.77, 7.693, -2.04], [1.923, 3.846, -2.04], [-1.923, 3.846, -2.04], [-9.616, 11.539, -2.04], [-13.462, 11.539, -2.04], [-3.846, 7.693, -0.68], [0.0, 3.846, -0.68], [-3.846, 3.846, -0.68], [-11.539, 11.539, -0.68], [0.0, 0.0, -0.68], [-7.693, 7.693, -0.68], [-7.693, 11.539, -0.68], [-3.846, 9.616, 0.68], [0.0, 5.77, 0.68], [-3.846, 5.77, 0.68], [-11.539, 13.462, 0.68], [0.0, 1.923, 0.68], [-7.693, 9.616, 0.68], [-11.539, 9.616, 0.68], [-1.923, 5.77, 2.04], [1.923, 1.923, 2.04], [-1.923, 1.923, 2.04], [-9.616, 9.616, 2.04], [-9.616, 13.462, 2.04], [-5.77, 5.77, 2.04], [-5.77, 9.616, 2.04], [-1.923, 7.693, 3.4], [1.923, 3.846, 3.4], [-1.923, 3.846, 3.4], [-9.616, 11.539, 3.4], [-13.462, 11.539, 3.4], [-5.77, 7.693, 3.4], [-9.616, 7.693, 3.4], [0.0, 3.846, 4.76], [-11.539, 11.539, 4.76], [0.0, 0.0, 4.76], [-7.693, 7.693, 4.76], [-7.693, 11.539, 4.76], [-3.846, 3.846, 4.76], [-3.846, 7.693, 4.76], [-0.015, 5.77, 6.101], [-11.513, 13.466, 6.118], [0.016, 1.921, 6.113], [-7.696, 9.614, 6.148], [-11.521, 9.603, 6.136], [-3.876, 5.775, 6.118], [-3.87, 9.619, 6.134], [-1.93, 1.903, 7.43], [-1.944, 5.818, 7.448], [-13.434, 13.455, 7.466], [-9.594, 13.447, 7.497], [-5.8, 5.766, 7.495], [-5.779, 9.616, 7.536], [-9.612, 9.58, 7.536], [-1.977, 3.859, 8.709], [1.948, 3.842, 8.815], [-13.389, 11.542, 8.84], [-5.778, 7.67, 8.879], [-9.638, 11.523, 8.874], [-1.967, 7.705, 8.882], [-9.606, 7.668, 8.96], [-0.08, 3.873, 10.03], [-15.312, 11.519, 10.156], [-3.822, 3.907, 10.145], [-7.755, 11.544, 10.261], [-3.892, 7.633, 10.29], [-11.521, 11.541, 10.308], [-7.63, 7.605, 10.329], [-0.096, 5.788, 11.351], [-0.023, 1.978, 11.395], [-7.657, 9.605, 11.621], [-11.461, 13.517, 11.634], [-11.594, 9.594, 11.678], [-3.87, 5.704, 11.688], [-3.773, 9.491, 11.731], [1.855, 5.279, 12.499], [1.859, 2.678, 12.555], [-9.586, 8.96, 12.795], [-1.876, 6.22, 12.851], [-5.741, 9.991, 12.95], [-5.666, 5.186, 13.183], [-9.621, 13.632, 13.218], [-6.489, 7.443, 13.83], [-0.185, 2.168, 14.221], [1.7, 4.049, 14.484], [-7.658, 9.538, 14.626], [-2.73, 2.77, 14.621], [-0.789, 4.644, 14.624], [-11.208, 15.092, 14.677], [-8.34, 12.071, 14.729], [-13.073, 13.057, 14.758], [-10.335, 10.311, 14.799], [-9.612, 7.67, 14.807], [-3.365, 5.248, 14.839], [-1.361, 7.262, 14.948], [-12.748, 10.698, 15.622], [-10.709, 12.707, 15.672], [-5.48, 9.278, 16.151], [-3.625, 7.504, 16.144], [-7.46, 7.367, 16.243], [-5.539, 5.595, 16.256], [-1.135, 1.203, 16.561], [0.785, 2.996, 16.569], [-9.151, 9.174, 16.865], [-7.23, 11.025, 16.885], [-1.742, 5.614, 17.05], [-3.664, 3.719, 17.095], [-10.844, 14.69, 17.386], [-12.728, 12.722, 17.441], [-10.917, 10.888, 17.605], [-8.964, 12.796, 17.587], [-3.686, 9.428, 18.144], [-5.603, 7.515, 18.138], [2.318, 3.446, 18.722], [0.388, 1.52, 18.719], [-0.258, 4.101, 18.768], [-2.186, 2.178, 18.765], [-3.179, 7.01, 18.765], [-5.11, 5.097, 18.824], [-6.107, 9.942, 18.962], [-8.041, 8.023, 18.956], [-10.608, 8.656, 19.049], [-8.669, 10.578, 19.04], [-0.775, 6.53, 19.534], [-2.693, 4.611, 19.52], [-10.848, 14.684, 20.192], [-12.766, 12.755, 20.188], [-9.009, 12.839, 20.353], [-10.934, 10.921, 20.336], [-4.594, 8.43, 20.506], [-6.523, 6.517, 20.512], [-1.074, 1.062, 20.856], [0.858, 2.981, 20.854], [-7.155, 10.994, 21.221], [-9.07, 9.061, 21.217], [-2.74, 6.585, 21.368], [-4.661, 4.658, 21.387], [-0.903, 4.741, 21.532], [-2.832, 2.823, 21.536], [-12.907, 10.96, 22.2], [-10.98, 12.888, 22.192], [-3.082, 8.836, 22.686], [-4.987, 6.913, 22.678], [-5.643, 9.478, 22.762], [-7.556, 7.549, 22.77], [-8.575, 12.408, 22.954], [-10.49, 10.474, 22.898], [-11.494, 15.323, 22.946], [-13.414, 13.399, 22.944], [-0.602, 2.512, 22.998], [1.314, 4.434, 22.994], [-9.998, 8.054, 23.593], [-8.066, 9.989, 23.585], [-4.68, 4.687, 24.126], [-2.79, 6.63, 24.147], [-2.87, 2.857, 24.282], [-0.908, 4.736, 24.335]]}, "structure_relaxed_in_r2scan": {"lattice_angstrom": [[3.846, 3.846, 0.0], [-15.386, 11.539, 0.0], [-2.092, 4.039, 39.021]], "species": ["Ga", "Ga", "Ga", "Ga", "Ga", "Ga", "Ga", "Ga", "Ga", "Ga", "V", "V", "V", "V", "V", "Ga", "Ga", "Ga", "Ga", "Ga", "Ga", "V", "V", "V", "Ga", "Si", "Si", "Si", "Si", "Si", "Si", "Si", "Si", "Si", "Si", "Si", "Si", "Si", "Si", "Si", "Si", "Si", "Si", "Si", "Si", "Si", "Si", "Si", "Si", "Si", "Si", "Si", "Si", "Si", "Si", "Si", "Si", "Si", "Si", "Si", "Si", "Si", "Si", "Si", "Si", "Si", "Si", "Si", "Si", "Si", "Si", "Si", "Si", "Si", "Si", "Si", "Si", "Si", "Si", "Si", "Si", "Si", "Si", "Si", "Si", "Si", "Si", "Si", "Si", "Si", "Si", "Si", "Si", "Si", "Si", "Si", "Si", "Si", "Si", "Si", "Si", "Si", "Si", "Si", "Si", "Si", "Si", "Si", "Si", "Si", "Si", "Si", "Si", "Si", "Si", "Si", "Si", "Si", "Si", "Si", "Si", "Si", "Si", "Si", "Si", "Si", "Si", "Si", "Si", "Si", "Si", "Si", "Si", "Si", "Si", "Si", "Si", "Si", "Si", "Si", "Si", "Si", "Si", "Si", "Si", "Si", "Si", "Si", "Si", "Si", "Si", "Ga", "V", "V", "V", "Ga", "Ga", "Ga", "Ga", "Ga", "Ga", "V", "V", "V", "V", "V", "Ga", "Ga", "Ga", "Ga", "Ga", "Ga", "Ga", "Ga", "Ga", "Ga", "Ga", "Ga", "Ga", "Ga", "V", "V", "V", "V", "Ga", "Ga", "Ga", "Ga", "Ga", "Ga", "V", "V", "V", "V", "Ga", "Ga", "Ga", "Ga", "Ga", "Ga", "Ga", "Ga", "Ga", "Ga", "Ga", "Ga", "Ga", "Ga", "V", "V", "V", "V", "Ga", "Ga", "Ga", "Ga", "Ga", "Ga", "V", "V", "V", "V", "Ga", "Ga", "Ga", "Ga"], "cartesian_positions_angstrom": [[-9.828, 7.842, -14.392], [-7.887, 9.79, -14.36], [-2.401, 4.34, -14.156], [-0.474, 6.189, -14.115], [-10.424, 12.382, -13.864], [-12.355, 10.322, -13.867], [-4.089, 9.817, -13.567], [-2.195, 7.999, -13.524], [-5.997, 7.876, -13.461], [-4.168, 6.092, -13.44], [1.077, 2.718, -12.918], [-0.798, 0.803, -12.895], [-8.24, 8.14, -12.25], [-6.302, 10.118, -12.218], [-3.909, 3.879, -12.062], [0.682, 5.092, -12.0], [-11.968, 13.841, -12.002], [-1.318, 3.31, -11.985], [-13.851, 11.819, -11.934], [-10.736, 8.77, -11.93], [-8.834, 10.761, -11.907], [-2.0, 5.835, -11.919], [-11.339, 11.316, -11.801], [-9.449, 13.218, -11.522], [-3.158, 7.913, -11.088], [-7.797, 6.301, -10.453], [-0.018, 1.759, -10.513], [-3.862, 5.379, -10.18], [-7.672, 9.2, -10.158], [-0.084, 6.448, -10.017], [-11.473, 12.655, -9.814], [-11.484, 10.157, -9.767], [-5.715, 9.658, -8.932], [-5.844, 5.898, -8.984], [-1.9, 1.928, -8.966], [1.844, 1.862, -8.937], [-1.977, 5.752, -8.815], [-9.596, 13.419, -8.686], [-9.493, 9.617, -8.714], [1.899, 3.831, -7.579], [-1.99, 7.768, -7.563], [-5.714, 7.745, -7.522], [-1.874, 3.807, -7.492], [-13.538, 11.563, -7.438], [-9.616, 7.656, -7.463], [-9.548, 11.511, -7.347], [-7.635, 11.538, -6.053], [-3.84, 7.703, -6.115], [-7.659, 7.691, -6.15], [0.027, 3.843, -6.128], [-3.863, 3.853, -6.183], [-11.561, 11.54, -6.114], [-0.071, -0.006, -6.118], [-11.539, 9.616, -4.76], [-3.846, 9.616, -4.76], [-7.693, 9.616, -4.76], [0.0, 5.77, -4.76], [-3.846, 5.77, -4.76], [-11.539, 13.462, -4.76], [0.0, 1.923, -4.76], [-5.77, 9.616, -3.4], [-1.923, 5.77, -3.4], [-5.77, 5.77, -3.4], [1.923, 1.923, -3.4], [-1.923, 1.923, -3.4], [-9.616, 9.616, -3.4], [-9.616, 13.462, -3.4], [-9.616, 7.693, -2.04], [-1.923, 7.693, -2.04], [-5.77, 7.693, -2.04], [1.923, 3.846, -2.04], [-1.923, 3.846, -2.04], [-9.616, 11.539, -2.04], [-13.462, 11.539, -2.04], [-3.846, 7.693, -0.68], [0.0, 3.846, -0.68], [-3.846, 3.846, -0.68], [-11.539, 11.539, -0.68], [0.0, 0.0, -0.68], [-7.693, 7.693, -0.68], [-7.693, 11.539, -0.68], [-3.846, 9.616, 0.68], [0.0, 5.77, 0.68], [-3.846, 5.77, 0.68], [-11.539, 13.462, 0.68], [0.0, 1.923, 0.68], [-7.693, 9.616, 0.68], [-11.539, 9.616, 0.68], [-1.923, 5.77, 2.04], [1.923, 1.923, 2.04], [-1.923, 1.923, 2.04], [-9.616, 9.616, 2.04], [-9.616, 13.462, 2.04], [-5.77, 5.77, 2.04], [-5.77, 9.616, 2.04], [-1.923, 7.693, 3.4], [1.923, 3.846, 3.4], [-1.923, 3.846, 3.4], [-9.616, 11.539, 3.4], [-13.462, 11.539, 3.4], [-5.77, 7.693, 3.4], [-9.616, 7.693, 3.4], [0.0, 3.846, 4.76], [-11.539, 11.539, 4.76], [0.0, 0.0, 4.76], [-7.693, 7.693, 4.76], [-7.693, 11.539, 4.76], [-3.846, 3.846, 4.76], [-3.846, 7.693, 4.76], [-0.019, 5.767, 6.102], [-11.516, 13.469, 6.116], [0.014, 1.921, 6.112], [-7.699, 9.619, 6.143], [-11.52, 9.603, 6.135], [-3.877, 5.774, 6.114], [-3.873, 9.617, 6.13], [-1.933, 1.899, 7.428], [-1.951, 5.808, 7.45], [-13.437, 13.463, 7.466], [-9.596, 13.456, 7.491], [-5.801, 5.755, 7.486], [-5.785, 9.625, 7.525], [-9.609, 9.589, 7.535], [-1.988, 3.848, 8.715], [1.943, 3.846, 8.817], [-13.386, 11.548, 8.834], [-5.788, 7.669, 8.847], [-9.644, 11.539, 8.866], [-1.967, 7.694, 8.88], [-9.603, 7.675, 8.953], [-0.085, 3.872, 10.031], [-15.314, 11.521, 10.145], [-3.835, 3.874, 10.16], [-7.752, 11.578, 10.242], [-3.911, 7.629, 10.25], [-11.521, 11.56, 10.308], [-7.625, 7.61, 10.314], [-0.129, 5.761, 11.409], [-0.033, 1.974, 11.386], [-7.644, 9.629, 11.562], [-11.469, 13.534, 11.652], [-11.571, 9.62, 11.699], [-3.901, 5.708, 11.646], [-3.776, 9.472, 11.717], [1.858, 5.223, 12.47], [1.841, 2.732, 12.52], [-9.545, 8.936, 12.748], [-1.943, 6.187, 12.863], [-5.752, 9.983, 12.923], [-5.665, 5.22, 13.168], [-9.612, 13.635, 13.234], [-6.452, 7.464, 13.811], [-0.184, 2.169, 14.231], [1.706, 4.073, 14.51], [-7.636, 9.545, 14.637], [-2.743, 2.768, 14.637], [-0.8, 4.624, 14.617], [-11.171, 15.108, 14.651], [-8.318, 12.074, 14.699], [-13.052, 13.086, 14.712], [-10.318, 10.294, 14.722], [-9.572, 7.658, 14.782], [-3.337, 5.265, 14.924], [-1.391, 7.242, 14.962], [-12.685, 10.738, 15.611], [-10.713, 12.668, 15.632], [-5.468, 9.294, 16.163], [-3.638, 7.507, 16.172], [-7.438, 7.383, 16.238], [-5.546, 5.566, 16.281], [-1.128, 1.219, 16.578], [0.788, 3.005, 16.574], [-9.16, 9.193, 16.834], [-7.239, 11.045, 16.873], [-1.75, 5.594, 17.07], [-3.654, 3.696, 17.104], [-10.826, 14.692, 17.363], [-12.729, 12.736, 17.419], [-10.914, 10.902, 17.617], [-8.968, 12.816, 17.576], [-3.688, 9.438, 18.166], [-5.61, 7.519, 18.153], [2.344, 3.449, 18.725], [0.402, 1.528, 18.724], [-0.238, 4.099, 18.781], [-2.173, 2.176, 18.792], [-3.173, 7.012, 18.78], [-5.094, 5.092, 18.833], [-6.105, 9.947, 18.972], [-8.039, 8.031, 18.948], [-10.595, 8.667, 19.031], [-8.672, 10.591, 19.028], [-0.758, 6.514, 19.532], [-2.664, 4.607, 19.551], [-10.836, 14.682, 20.183], [-12.743, 12.752, 20.172], [-8.998, 12.836, 20.346], [-10.928, 10.922, 20.333], [-4.594, 8.44, 20.527], [-6.514, 6.511, 20.526], [-1.066, 1.063, 20.87], [0.874, 2.976, 20.863], [-7.136, 10.983, 21.209], [-9.063, 9.065, 21.209], [-2.734, 6.587, 21.388], [-4.649, 4.655, 21.402], [-0.896, 4.742, 21.552], [-2.835, 2.826, 21.562], [-12.913, 10.969, 22.182], [-10.972, 12.909, 22.202], [-3.058, 8.831, 22.708], [-4.981, 6.91, 22.705], [-5.625, 9.475, 22.765], [-7.537, 7.544, 22.789], [-8.557, 12.41, 22.954], [-10.482, 10.484, 22.901], [-11.493, 15.324, 22.95], [-13.404, 13.401, 22.941], [-0.592, 2.51, 23.009], [1.311, 4.435, 23.009], [-9.965, 8.057, 23.583], [-8.041, 9.984, 23.57], [-4.661, 4.675, 24.117], [-2.762, 6.609, 24.16], [-2.847, 2.842, 24.315], [-0.904, 4.733, 24.372]]}}, {"contact_face": "(100)", "contact_strains_percent": [6.9, 2.5], "area_angstrom2": 103.6, "formula": "Ga70Si119V32", "electron_barrier_eV": 0.49, "hole_barrier_eV": 0.63, "interface_energy_J_per_m2": 1.1, "k_mesh": [6, 2, 1], "largest_force_eV_per_angstrom": 0.094, "relaxation_settled": true, "thickest_mixed_layer_angstrom": 0.0, "contact_atoms": 102, "contact_atoms_over_3.6_angstrom_from_the_semiconductors": 68, "structure_from_the_learned_potential": {"lattice_angstrom": [[3.846, 3.846, 0.0], [-15.386, 11.539, 0.0], [-0.208, 0.182, 38.928]], "species": ["Ga", "Ga", "Ga", "Ga", "Ga", "Ga", "Ga", "Ga", "V", "V", "V", "Ga", "V", "Ga", "Ga", "Ga", "Ga", "V", "Ga", "V", "Ga", "Ga", "V", "V", "Ga", "Si", "Si", "Si", "Si", "Si", "Si", "Si", "Si", "Si", "Si", "Si", "Si", "Si", "Si", "Si", "Si", "Si", "Si", "Si", "Si", "Si", "Si", "Si", "Si", "Si", "Si", "Si", "Si", "Si", "Si", "Si", "Si", "Si", "Si", "Si", "Si", "Si", "Si", "Si", "Si", "Si", "Si", "Si", "Si", "Si", "Si", "Si", "Si", "Si", "Si", "Si", "Si", "Si", "Si", "Si", "Si", "Si", "Si", "Si", "Si", "Si", "Si", "Si", "Si", "Si", "Si", "Si", "Si", "Si", "Si", "Si", "Si", "Si", "Si", "Si", "Si", "Si", "Si", "Si", "Si", "Si", "Si", "Si", "Si", "Si", "Si", "Si", "Si", "Si", "Si", "Si", "Si", "Si", "Si", "Si", "Si", "Si", "Si", "Si", "Si", "Si", "Si", "Si", "Si", "Si", "Si", "Si", "Si", "Si", "Si", "Si", "Si", "Si", "Si", "Si", "Si", "Si", "Si", "Si", "Ga", "V", "V", "Ga", "Ga", "Ga", "V", "V", "Ga", "Ga", "Ga", "Ga", "V", "Ga", "V", "V", "V", "Ga", "Ga", "Ga", "Ga", "Ga", "Ga", "Ga", "Ga", "Ga", "Ga", "Ga", "Ga", "V", "V", "V", "V", "Ga", "Ga", "Ga", "Ga", "Ga", "Ga", "Ga", "Ga", "V", "V", "V", "V", "Ga", "Ga", "Ga", "Ga", "Ga", "Ga", "Ga", "Ga", "Ga", "Ga", "Ga", "Ga", "V", "V", "V", "V", "Ga", "Ga", "Ga", "Ga", "Ga", "Ga", "Ga", "Ga", "V", "V", "V", "V", "Ga", "Ga", "Ga", "Ga"], "cartesian_positions_angstrom": [[-0.832, 0.913, -15.987], [1.135, 2.801, -15.92], [-5.653, 9.556, -15.678], [-7.541, 7.612, -15.6], [-5.62, 5.682, -15.387], [-3.747, 7.559, -15.362], [-10.502, 14.379, -15.339], [-12.304, 12.465, -15.336], [-0.961, 3.019, -14.32], [0.943, 4.849, -14.273], [-7.745, 9.782, -13.942], [-3.672, 3.709, -14.12], [-9.624, 7.762, -13.873], [-1.701, 5.57, -13.801], [-10.438, 10.565, -13.575], [-8.598, 12.546, -13.522], [-0.394, 0.478, -13.447], [-2.285, 8.072, -13.352], [1.634, 2.353, -13.32], [-13.133, 11.281, -13.272], [-5.066, 8.796, -13.196], [-6.837, 6.787, -13.09], [-4.239, 6.148, -13.125], [-11.19, 13.248, -13.027], [-2.248, 2.498, -12.221], [-0.08, 3.819, -11.909], [-7.063, 11.462, -11.624], [-8.427, 7.823, -11.525], [-4.6, 3.966, -11.529], [-11.834, 11.419, -11.332], [-3.48, 7.845, -11.334], [-14.525, 11.421, -11.332], [-0.077, 5.736, -10.384], [0.11, 1.931, -10.322], [-7.7, 9.651, -10.23], [-3.963, 5.826, -10.243], [-11.413, 9.47, -10.162], [-11.42, 13.395, -10.166], [-7.837, 5.921, -10.13], [-1.918, 1.903, -8.989], [-1.981, 5.747, -8.917], [-13.412, 13.514, -8.871], [-5.856, 5.873, -8.84], [-9.507, 13.379, -8.814], [-9.558, 9.669, -8.786], [-5.85, 9.576, -8.772], [-1.934, 3.819, -7.553], [-1.945, 7.706, -7.554], [-13.431, 11.541, -7.534], [1.937, 3.882, -7.51], [-9.615, 7.702, -7.476], [-9.603, 11.537, -7.396], [-5.782, 7.7, -7.399], [-7.67, 11.545, -6.092], [-3.824, 7.693, -6.116], [-7.716, 7.686, -6.092], [-0.006, 3.846, -6.154], [-3.859, 3.842, -6.163], [-11.553, 11.542, -6.107], [0.023, 0.008, -6.147], [-11.539, 9.616, -4.76], [-3.846, 9.616, -4.76], [-7.693, 9.616, -4.76], [0.0, 5.77, -4.76], [-3.846, 5.77, -4.76], [-11.539, 13.462, -4.76], [0.0, 1.923, -4.76], [-5.77, 9.616, -3.4], [-1.923, 5.77, -3.4], [-5.77, 5.77, -3.4], [1.923, 1.923, -3.4], [-1.923, 1.923, -3.4], [-9.616, 9.616, -3.4], [-9.616, 13.462, -3.4], [-9.616, 7.693, -2.04], [-1.923, 7.693, -2.04], [-5.77, 7.693, -2.04], [1.923, 3.846, -2.04], [-1.923, 3.846, -2.04], [-9.616, 11.539, -2.04], [-13.462, 11.539, -2.04], [-3.846, 7.693, -0.68], [0.0, 3.846, -0.68], [-3.846, 3.846, -0.68], [-11.539, 11.539, -0.68], [0.0, 0.0, -0.68], [-7.693, 7.693, -0.68], [-7.693, 11.539, -0.68], [-3.846, 9.616, 0.68], [0.0, 5.77, 0.68], [-3.846, 5.77, 0.68], [-11.539, 13.462, 0.68], [0.0, 1.923, 0.68], [-7.693, 9.616, 0.68], [-11.539, 9.616, 0.68], [-1.923, 5.77, 2.04], [1.923, 1.923, 2.04], [-1.923, 1.923, 2.04], [-9.616, 9.616, 2.04], [-9.616, 13.462, 2.04], [-5.77, 5.77, 2.04], [-5.77, 9.616, 2.04], [-1.923, 7.693, 3.4], [1.923, 3.846, 3.4], [-1.923, 3.846, 3.4], [-9.616, 11.539, 3.4], [-13.462, 11.539, 3.4], [-5.77, 7.693, 3.4], [-9.616, 7.693, 3.4], [0.0, 3.846, 4.76], [-11.539, 11.539, 4.76], [0.0, 0.0, 4.76], [-7.693, 7.693, 4.76], [-7.693, 11.539, 4.76], [-3.846, 3.846, 4.76], [-3.846, 7.693, 4.76], [-0.006, 5.784, 6.153], [-11.57, 13.457, 6.164], [0.028, 1.928, 6.136], [-7.689, 9.61, 6.067], [-11.528, 9.6, 6.169], [-3.86, 5.773, 6.066], [-3.842, 9.615, 6.121], [-5.806, 9.533, 7.424], [-5.732, 5.817, 7.444], [-2.003, 5.865, 7.456], [-9.531, 9.535, 7.48], [-1.882, 1.96, 7.494], [-9.645, 13.406, 7.532], [1.903, 1.917, 7.606], [-9.474, 7.55, 8.771], [-1.996, 3.948, 8.798], [-2.078, 7.801, 8.811], [-9.578, 11.431, 8.873], [1.926, 3.941, 8.945], [-5.747, 7.68, 8.879], [-13.506, 11.455, 9.002], [-0.119, 4.69, 9.963], [-7.555, 11.904, 9.964], [-3.97, 3.54, 9.969], [-11.437, 10.791, 10.162], [-7.573, 6.955, 10.167], [-3.932, 8.314, 10.269], [-11.577, 15.299, 10.534], [-12.905, 13.133, 10.853], [-2.138, 4.193, 11.655], [-9.249, 11.154, 11.756], [-8.622, 8.555, 11.707], [-6.607, 10.317, 11.826], [-1.504, 1.629, 11.947], [-0.277, 6.077, 11.9], [-11.179, 9.251, 11.981], [0.463, 3.447, 12.089], [-2.845, 6.78, 12.17], [-4.825, 4.942, 12.207], [-9.832, 13.685, 12.434], [-7.631, 5.752, 12.504], [-11.69, 11.714, 12.754], [-5.602, 7.635, 12.572], [-14.396, 12.477, 12.906], [-12.381, 14.422, 12.955], [-2.943, 3.078, 13.964], [-1.03, 4.877, 13.974], [-7.846, 11.64, 13.998], [-9.72, 9.762, 14.018], [-7.787, 7.841, 14.218], [-5.843, 9.729, 14.301], [-1.064, 1.135, 14.543], [0.9, 3.007, 14.619], [-10.705, 14.615, 15.022], [-5.883, 5.952, 14.72], [-12.631, 12.683, 15.051], [-3.924, 7.82, 14.686], [-1.313, 3.287, 16.044], [-7.971, 9.906, 16.028], [0.629, 5.201, 16.046], [-9.873, 7.967, 16.05], [-4.028, 4.097, 16.136], [-10.666, 10.727, 16.304], [-2.092, 6.009, 16.151], [-8.745, 12.654, 16.276], [-0.662, 0.711, 17.175], [-7.32, 7.362, 16.855], [1.253, 2.644, 17.224], [-5.396, 9.285, 16.896], [-13.192, 11.31, 17.218], [-4.666, 6.625, 17.073], [-11.268, 13.249, 17.229], [-2.726, 8.532, 17.034], [-2.564, 2.62, 18.244], [-9.197, 9.234, 18.31], [-0.633, 4.544, 18.246], [-7.271, 11.156, 18.304], [-9.147, 13.04, 18.855], [-4.461, 4.506, 18.701], [-11.074, 11.122, 18.863], [-2.544, 6.434, 18.711], [-11.043, 14.952, 19.305], [-6.355, 6.385, 19.244], [-12.966, 13.02, 19.309], [-4.434, 8.312, 19.25], [-2.33, 4.309, 20.33], [-8.954, 10.916, 20.487], [-0.421, 6.231, 20.34], [-10.893, 9.009, 20.526], [-1.391, 1.454, 20.331], [-8.219, 8.259, 20.696], [0.523, 3.384, 20.373], [-6.296, 10.183, 20.656], [-9.574, 13.496, 21.412], [-4.85, 4.924, 21.258], [-11.485, 11.562, 21.422], [-2.924, 6.847, 21.288], [-14.231, 12.367, 21.508], [-5.678, 7.609, 21.529], [-12.296, 14.27, 21.512], [-7.618, 5.708, 21.506], [-2.904, 2.955, 22.515], [-9.634, 9.702, 22.844], [-0.976, 4.885, 22.543], [-7.767, 11.66, 22.882]]}, "structure_relaxed_in_r2scan": {"lattice_angstrom": [[3.846, 3.846, 0.0], [-15.386, 11.539, 0.0], [-0.195, 0.162, 38.892]], "species": ["Ga", "Ga", "Ga", "Ga", "Ga", "Ga", "Ga", "Ga", "V", "V", "V", "Ga", "V", "Ga", "Ga", "Ga", "Ga", "V", "Ga", "V", "Ga", "Ga", "V", "V", "Ga", "Si", "Si", "Si", "Si", "Si", "Si", "Si", "Si", "Si", "Si", "Si", "Si", "Si", "Si", "Si", "Si", "Si", "Si", "Si", "Si", "Si", "Si", "Si", "Si", "Si", "Si", "Si", "Si", "Si", "Si", "Si", "Si", "Si", "Si", "Si", "Si", "Si", "Si", "Si", "Si", "Si", "Si", "Si", "Si", "Si", "Si", "Si", "Si", "Si", "Si", "Si", "Si", "Si", "Si", "Si", "Si", "Si", "Si", "Si", "Si", "Si", "Si", "Si", "Si", "Si", "Si", "Si", "Si", "Si", "Si", "Si", "Si", "Si", "Si", "Si", "Si", "Si", "Si", "Si", "Si", "Si", "Si", "Si", "Si", "Si", "Si", "Si", "Si", "Si", "Si", "Si", "Si", "Si", "Si", "Si", "Si", "Si", "Si", "Si", "Si", "Si", "Si", "Si", "Si", "Si", "Si", "Si", "Si", "Si", "Si", "Si", "Si", "Si", "Si", "Si", "Si", "Si", "Si", "Si", "Ga", "V", "V", "Ga", "Ga", "Ga", "V", "V", "Ga", "Ga", "Ga", "Ga", "V", "Ga", "V", "V", "V", "Ga", "Ga", "Ga", "Ga", "Ga", "Ga", "Ga", "Ga", "Ga", "Ga", "Ga", "Ga", "V", "V", "V", "V", "Ga", "Ga", "Ga", "Ga", "Ga", "Ga", "Ga", "Ga", "V", "V", "V", "V", "Ga", "Ga", "Ga", "Ga", "Ga", "Ga", "Ga", "Ga", "Ga", "Ga", "Ga", "Ga", "V", "V", "V", "V", "Ga", "Ga", "Ga", "Ga", "Ga", "Ga", "Ga", "Ga", "V", "V", "V", "V", "Ga", "Ga", "Ga", "Ga"], "cartesian_positions_angstrom": [[-0.803, 0.901, -16.02], [1.16, 2.786, -15.938], [-5.638, 9.556, -15.656], [-7.531, 7.612, -15.587], [-5.617, 5.699, -15.37], [-3.778, 7.577, -15.341], [-10.491, 14.355, -15.34], [-12.28, 12.459, -15.321], [-0.928, 3.033, -14.338], [0.968, 4.871, -14.291], [-7.738, 9.758, -13.914], [-3.629, 3.684, -14.066], [-9.654, 7.788, -13.905], [-1.669, 5.554, -13.783], [-10.418, 10.552, -13.605], [-8.572, 12.518, -13.497], [-0.371, 0.467, -13.462], [-2.256, 8.045, -13.355], [1.637, 2.359, -13.294], [-13.142, 11.253, -13.275], [-5.08, 8.791, -13.178], [-6.841, 6.796, -13.114], [-4.214, 6.154, -13.174], [-11.146, 13.227, -13.053], [-2.171, 2.41, -12.207], [-0.075, 3.863, -11.948], [-7.027, 11.453, -11.6], [-8.448, 7.834, -11.519], [-4.612, 3.976, -11.504], [-11.888, 11.439, -11.309], [-3.453, 7.826, -11.338], [-14.502, 11.433, -11.312], [-0.076, 5.764, -10.363], [0.083, 1.944, -10.345], [-7.7, 9.649, -10.228], [-3.934, 5.82, -10.213], [-11.443, 9.473, -10.178], [-11.448, 13.409, -10.149], [-7.824, 5.913, -10.158], [-1.919, 1.898, -8.959], [-1.963, 5.727, -8.885], [-13.438, 13.522, -8.859], [-5.846, 5.878, -8.84], [-9.529, 13.372, -8.805], [-9.572, 9.676, -8.797], [-5.84, 9.57, -8.78], [-1.934, 3.802, -7.527], [-1.949, 7.706, -7.555], [-13.439, 11.541, -7.535], [1.929, 3.885, -7.489], [-9.616, 7.701, -7.495], [-9.612, 11.53, -7.387], [-5.78, 7.703, -7.393], [-7.666, 11.544, -6.098], [-3.823, 7.694, -6.114], [-7.72, 7.687, -6.098], [-0.01, 3.845, -6.14], [-3.865, 3.842, -6.159], [-11.563, 11.543, -6.104], [0.021, 0.004, -6.142], [-11.539, 9.616, -4.76], [-3.846, 9.616, -4.76], [-7.693, 9.616, -4.76], [0.0, 5.77, -4.76], [-3.846, 5.77, -4.76], [-11.539, 13.462, -4.76], [0.0, 1.923, -4.76], [-5.77, 9.616, -3.4], [-1.923, 5.77, -3.4], [-5.77, 5.77, -3.4], [1.923, 1.923, -3.4], [-1.923, 1.923, -3.4], [-9.616, 9.616, -3.4], [-9.616, 13.462, -3.4], [-9.616, 7.693, -2.04], [-1.923, 7.693, -2.04], [-5.77, 7.693, -2.04], [1.923, 3.846, -2.04], [-1.923, 3.846, -2.04], [-9.616, 11.539, -2.04], [-13.462, 11.539, -2.04], [-3.846, 7.693, -0.68], [0.0, 3.846, -0.68], [-3.846, 3.846, -0.68], [-11.539, 11.539, -0.68], [0.0, 0.0, -0.68], [-7.693, 7.693, -0.68], [-7.693, 11.539, -0.68], [-3.846, 9.616, 0.68], [0.0, 5.77, 0.68], [-3.846, 5.77, 0.68], [-11.539, 13.462, 0.68], [0.0, 1.923, 0.68], [-7.693, 9.616, 0.68], [-11.539, 9.616, 0.68], [-1.923, 5.77, 2.04], [1.923, 1.923, 2.04], [-1.923, 1.923, 2.04], [-9.616, 9.616, 2.04], [-9.616, 13.462, 2.04], [-5.77, 5.77, 2.04], [-5.77, 9.616, 2.04], [-1.923, 7.693, 3.4], [1.923, 3.846, 3.4], [-1.923, 3.846, 3.4], [-9.616, 11.539, 3.4], [-13.462, 11.539, 3.4], [-5.77, 7.693, 3.4], [-9.616, 7.693, 3.4], [0.0, 3.846, 4.76], [-11.539, 11.539, 4.76], [0.0, 0.0, 4.76], [-7.693, 7.693, 4.76], [-7.693, 11.539, 4.76], [-3.846, 3.846, 4.76], [-3.846, 7.693, 4.76], [-0.002, 5.785, 6.156], [-11.585, 13.458, 6.147], [0.036, 1.926, 6.123], [-7.686, 9.612, 6.065], [-11.532, 9.599, 6.17], [-3.862, 5.77, 6.062], [-3.842, 9.616, 6.132], [-5.81, 9.548, 7.434], [-5.726, 5.812, 7.451], [-2.004, 5.852, 7.454], [-9.528, 9.544, 7.483], [-1.872, 1.941, 7.489], [-9.662, 13.427, 7.509], [1.899, 1.926, 7.586], [-9.482, 7.568, 8.807], [-1.982, 3.926, 8.788], [-2.073, 7.785, 8.828], [-9.58, 11.461, 8.847], [1.937, 3.924, 8.978], [-5.745, 7.685, 8.879], [-13.477, 11.463, 8.995], [-0.113, 4.723, 9.954], [-7.575, 11.933, 9.977], [-3.95, 3.503, 9.955], [-11.423, 10.779, 10.142], [-7.561, 6.938, 10.17], [-3.941, 8.356, 10.248], [-11.534, 15.309, 10.586], [-12.998, 13.214, 10.847], [-2.169, 4.235, 11.694], [-9.245, 11.174, 11.816], [-8.61, 8.546, 11.756], [-6.613, 10.305, 11.821], [-1.501, 1.631, 11.934], [-0.298, 6.081, 11.912], [-11.205, 9.285, 11.995], [0.452, 3.471, 12.107], [-2.88, 6.807, 12.142], [-4.847, 4.962, 12.249], [-9.851, 13.718, 12.422], [-7.614, 5.73, 12.55], [-11.719, 11.757, 12.707], [-5.641, 7.642, 12.559], [-14.378, 12.504, 12.934], [-12.373, 14.452, 12.981], [-2.945, 3.102, 13.962], [-1.048, 4.893, 13.981], [-7.826, 11.609, 13.983], [-9.705, 9.769, 14.012], [-7.792, 7.853, 14.23], [-5.847, 9.746, 14.3], [-1.079, 1.157, 14.582], [0.882, 3.041, 14.664], [-10.72, 14.641, 15.048], [-5.924, 5.982, 14.725], [-12.649, 12.709, 15.066], [-3.948, 7.835, 14.698], [-1.35, 3.335, 16.049], [-7.959, 9.905, 16.022], [0.591, 5.268, 16.042], [-9.877, 7.992, 16.011], [-4.029, 4.099, 16.173], [-10.64, 10.709, 16.298], [-2.093, 6.014, 16.189], [-8.712, 12.634, 16.266], [-0.737, 0.804, 17.274], [-7.332, 7.373, 16.848], [1.182, 2.735, 17.315], [-5.415, 9.306, 16.908], [-13.155, 11.273, 17.196], [-4.652, 6.635, 17.035], [-11.218, 13.215, 17.195], [-2.735, 8.549, 17.024], [-2.581, 2.643, 18.271], [-9.162, 9.203, 18.3], [-0.65, 4.567, 18.27], [-7.228, 11.116, 18.294], [-9.104, 12.999, 18.82], [-4.487, 4.537, 18.701], [-11.036, 11.088, 18.834], [-2.575, 6.47, 18.716], [-11.01, 14.922, 19.265], [-6.374, 6.409, 19.236], [-12.934, 12.991, 19.264], [-4.46, 8.343, 19.242], [-2.357, 4.356, 20.34], [-8.939, 10.922, 20.502], [-0.452, 6.265, 20.34], [-10.872, 8.991, 20.513], [-1.301, 1.37, 20.22], [-8.204, 8.239, 20.688], [0.613, 3.299, 20.265], [-6.271, 10.156, 20.628], [-9.56, 13.48, 21.347], [-4.859, 4.937, 21.238], [-11.476, 11.544, 21.362], [-2.934, 6.865, 21.27], [-14.157, 12.313, 21.492], [-5.673, 7.609, 21.512], [-12.243, 14.22, 21.485], [-7.585, 5.691, 21.524], [-2.864, 2.923, 22.47], [-9.594, 9.646, 22.812], [-0.931, 4.852, 22.488], [-7.74, 11.621, 22.84]]}}], "notes_on_the_results": {"notes": ["the search could add or remove atoms at the chemical potentials given, as if from a reservoir, and the interface energy includes what that gained; had the two crystals been their only source, with pure elements left over, the same cells would give 1.24 J/m², or less if those elements reacted in turn"]}, "run_times": ["structure search with the learned potential PET-MAD, 2 runs (221 to 226 atoms): 964 to 1,126 s each on 16 vCPUs (AMD EPYC).", "r²SCAN relaxation in our DFT code, 2 runs (221 to 226 atoms): 316 to 332 s each on 60 vCPUs (AMD EPYC).", "r²SCAN single point in our DFT code (226 atoms): 720 s on 60 vCPUs (AMD EPYC).", "r²SCAN single point in our DFT code (221 atoms): 421 s on 60 vCPUs (Intel Xeon)."]}